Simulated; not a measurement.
{"formula": "PtS2", "space_group": "Fd-3m", "property": "refractive index and optical absorption", "method": {"name": "r²SCAN by independent particles, moved to HSE06's gap, without excitons, local fields, phonons or spin–orbit coupling", "program": "dft", "known_error": "In our tests on 54 crystals with direct gaps over 1.2 eV, it missed the refractive index measured below the gap by 3% on average, while Abbe numbers were about a quarter too high, and absorption near the edge was often only half the measured."}, "notes": ["If p, d or f levels of Pt form a band edge, spin–orbit coupling mixes them, which can brighten a weak or forbidden transition, though not one that parity forbids.", "The onsets share the error of HSE06's gap. In our tests on nine compounds of Pd, Pt or Ir without moments, none an oxide, fluoride or chloride, HSE06 missed the measured gap by 0.3 eV on average, either way.", "The remaining notes are on the crystal's structure and ground state.", "The gap in r²SCAN is typically 20 to 30% too narrow, by our tests."], "caution": "Some of these results are doubtful; see the notes after them.", "values": {"refractive_index_at_long_wavelengths": 3.24, "electronic_permittivity": 10.5, "refractive_index_at_589_nm": 4.0, "abbe_number": null, "onset_of_direct_absorption_at_1_per_μm_eV": 2.2, "onset_above_band_gap_eV": 0.09, "onset_of_direct_absorption_at_10_per_μm_eV": 2.45, "direct_absorption_at_589_nm_per_μm": 0, "efficiency_of_an_ideal_solar_cell_0.5_μm_thick_by_direct_absorption_percent": 17.5}, "structure": {"origin_choice": 2, "cell": {"a": 10}, "sites": [["Pt", "16c", 0, 0, 0], ["S", "32e", 0.2385, 0.2385, 0.2385]], "relaxed_in": "r²SCAN", "starting_structure": "a calculated one from the Alexandria database"}, "ground_state": {"method": "r²SCAN", "program": "dft", "energy_above_hull_meV_per_atom": 0, "magnetic_order": "none"}, "notes_on_the_results": {"notes": ["Every transition is moved up by 0.61 eV, which makes the least direct gap 2.20 eV, as in HSE06. The band gap in HSE06 is 2.11 eV, and without phonons nothing is absorbed between the two.", "The transition across r²SCAN's least direct gap, at X, is weak: its Kane energy 2|p|²/m is 1.00 eV, as a mean over polarisations. Several states lie at each end, and the Kane energy is summed over those at one end. The first transition at that point whose mean Kane energy is 1 eV or more lies 0.29 eV higher.", "Up to 9 eV, the mean ε₂, smoothed, has peaks of 19 at 3.2 eV, 4.9 at 6.4 eV and 8.8 at 7.9 eV.", "The index rises by 1.0832 from 656 to 486 nm, for an Abbe number of 2.8, which doesn't count, since the crystal absorbs at or near those wavelengths.", "Sunlight (AM1.5G) offers 12.2 mA/cm² above the band gap of 2.11 eV, of which a film 500 nm thick on a mirror, with no reflection at its front, absorbs 10.5 by direct transitions. With only the radiative loss of a perfect absorber with that gap, a film's efficiency would be 17.5%."]}, "run_times": {"this_property": ["HSE06 single point with band energies (12 atoms, 4×4×4 k-mesh, bands at 1 k-point): 27 s on 16 vCPUs (AMD EPYC).", "r²SCAN single point with independent-particle optics, 2 runs (12 atoms, 4×4×4 k-mesh): 8 s (1 k-point for the optics, 40 empty bands) and 56 s (68 empty bands) on 4 vCPUs (AMD EPYC).", "Together these used 11 vCPU-minutes."]}}